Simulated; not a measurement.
{"formula": "Li3ZrV2S6", "space_group": "C2/m", "property": "refractive index and optical absorption", "method": {"name": "r²SCAN by independent particles, moved to HSE06's gap, without excitons, local fields, phonons or spin–orbit coupling", "program": "dft", "known_error": "We have no test on magnets, and in our tests on 54 other crystals with direct gaps over 1.2 eV, it missed the refractive index measured below the gap by 3% on average."}, "notes": ["HSE06 can open a false gap in a magnetic chalcogenide, pnictide or intermetallic compound of V, Cr, Fe, Co or Ni that is really a metal, or make a real gap far too wide: in one of our tests three times the measured one.", "The onsets share the error of HSE06's gap. In our tests on 44 magnetic insulators of 3d metals, HSE06 missed the measured gap, mostly an edge of absorption, by 0.7 eV on average, and was usually too wide.", "The remaining notes are on the crystal's structure and ground state.", "r²SCAN can choose the wrong magnetic order, or give one to a crystal that really has none."], "caution": "Some of these results are doubtful; see the notes after them.", "values": {"refractive_index_at_long_wavelengths": 2.92, "electronic_permittivity": 8.54, "refractive_index_at_589_nm": 2.94, "refractive_index_at_589_nm_by_polarisation": {"at 3° from b": 2.66, "nearly perpendicular to the ab plane": 2.72, "at 7° from a": 3.39}, "birefringence_at_long_wavelengths": 0.845, "birefringence_at_589_nm": 0.724, "abbe_number": null, "onset_of_direct_absorption_at_1_per_μm_eV": 1.14, "onset_above_band_gap_eV": 0.02, "onset_of_direct_absorption_at_10_per_μm_eV": 1.35, "direct_absorption_at_589_nm_per_μm": 1.2, "efficiency_of_an_ideal_solar_cell_0.5_μm_thick_by_direct_absorption_percent": 29.5}, "structure": {"cell": {"a": 6.211, "b": 10.597, "c": 6.459, "beta": 108.77}, "sites": [["Li", "2a", 0, 0, 0], ["Li", "4g", 0, 0.3293, 0], ["Zr", "2d", 0, 0.5, 0.5], ["V", "4h", 0, 0.1569, 0.5], ["S", "4i", 0.2413, 0, 0.7437], ["S", "8j", 0.2534, 0.1723, 0.2669]], "relaxed_in": "r²SCAN", "starting_structure": "a calculated one from the Alexandria database"}, "ground_state": {"method": "r²SCAN", "program": "dft", "energy_above_hull_meV_per_atom": 0, "magnetic_order": "antiferromagnetic"}, "notes_on_the_results": {"notes": ["Every transition is moved up by 0.73 eV, which makes the least direct gap 1.13 eV, as in HSE06. That is also its band gap, to within 0.02 eV.", "The transition across r²SCAN's least direct gap is weak: its Kane energy 2|p|²/m is 0.03 eV, as a mean over polarisations. The first transition at that point whose mean Kane energy is 1 eV or more lies 1.57 eV higher.", "Some polarisation reaches 1 per μm at 1.13 eV, and at 1.30 eV all of them do, a spread of 0.18 eV. The first polarisation lies at 28° from b and the last at 53° from a, 76° apart.", "Up to 8 eV, the mean ε₂, smoothed by 0.1 eV, has peaks of 6.5 at 1.5 eV, 7.1 at 2.8 eV, 6.7 at 4.4 eV and 9.0 at 5.5 eV.", "Light of 589 nm lies above the direct gap, so the index there is the real part of a complex one, which we haven't tested and which can change fast with the wavelength. The mean index rises by 1.0091 from 656 to 486 nm, for an Abbe number of 1.9, which doesn't count, since the crystal absorbs at or near those wavelengths.", "Sunlight (AM1.5G) offers 43.9 mA/cm² above the band gap of 1.12 eV, of which a film 500 nm thick on a mirror, with no reflection at its front, absorbs 38.9. With only the radiative loss of a perfect absorber with that gap, a film's efficiency would be 29.5%. That is as uncertain as the absorption near the edge.", "The shift exceeds the gap that it corrects, so the strength of the absorption near the edge is uncertain. Where that absorption is strong, the index is uncertain too, even at long wavelengths. In a magnet one shift for all transitions is crude, and those within an ion's own shell, which colour many such crystals, are missing. Its magnetic order, with its orbitals, has less symmetry than the given structure, and so adds to any difference between polarisations. Domains, or warmth, would average that part out.", "The remaining notes are on the crystal's structure and ground state.", "In its magnetic order, a distortion strains the crystal by up to 0.2% and shifts atoms by up to 0.02 Å, which is averaged out in the structure that is given.", "Without a U, the gap in r²SCAN of a compound with moments on an open d shell can be several times too narrow."]}, "run_times": {"this_property": ["HSE06 single point with band energies (24 atoms, 24 k-points, bands at 5 k-points, spin-polarised): 2.5 min on 16 vCPUs (Intel Xeon).", "r²SCAN single point with independent-particle optics (24 atoms, 96 k-points, 195 bands, k·p interpolation between the k-points, spin-polarised): 4.3 min on 16 vCPUs (Intel Xeon).", "r²SCAN single point with independent-particle optics (24 atoms, 96 k-points, 1 k-point for the optics, 59 empty bands, spin-polarised): 1.7 min on 16 vCPUs (Intel Xeon).", "Together these used 2.3 vCPU-hours."]}}